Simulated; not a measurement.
{"formula": "Ti4Nb3Rh", "space_group": "Pmmm", "property": "magnetic ground state among collinear orders", "method": {"name": "r²SCAN", "program": "dft", "known_error": "On metals with no moment on V to Ni or in an f shell in our tests, it told rightly whether a magnet has a net moment or is an antiferromagnet in 4 of 7, gave moments to 7 of 18 that have no magnetic order, and made weak magnets' moments several times too large. Its competing phases and elements may have used any of our builds. Put on one zero, their energies agreed within 0.13 meV per atom in nine of ten, but about one magnetic run in fifty ended in another state."}, "notes": ["The moments are spins alone, and a site's is that within a sphere whose radius is about 0.4 of its atom's shortest bond.", "A label such as Ti1 counts that element's sites, in the structure's order.", "r²SCAN can give a metal moments that are too large, or that the real one lacks, and can choose the wrong order."], "caution": "Some of these results are doubtful; see the notes after them.", "structure": {"cell": {"a": 3.161, "b": 4.538, "c": 9.267}, "sites": [["Ti", "1a", 0, 0, 0], ["Ti", "1c", 0, 0, 0.5], ["Ti", "2r", 0, 0.5, 0.2677], ["Nb", "1f", 0.5, 0.5, 0], ["Nb", "2s", 0.5, 0, 0.2509], ["Rh", "1h", 0.5, 0.5, 0.5]], "relaxed_in": "r²SCAN", "starting_structure": "a calculated one from the Alexandria database"}, "values": {"magnetic_order": "antiferromagnetic", "kind_of_order_is_decided_in_this_method": true, "net_moment_μB_per_formula_unit": 0.0, "site_moments_μB": {"Ti1": [0.6, -0.6], "Ti2": [0.05, -0.05], "Ti3": [0.25, -0.25]}, "list_of_orders": [{"order": "the ground state's order (spins opposed in all of the Ti1–Ti1 pairs at 3.15 Å and none of the Ti3–Ti3 pairs at 4.28 Å)", "energy_meV_per_magnetic_atom": -14.9}, {"order": "spins opposed in all of the Ti1–Ti1 pairs at 3.15 Å and half of the Ti3–Ti3 pairs at 4.28 Å", "energy_meV_per_magnetic_atom": -8.0}, {"order": "spins opposed in all of the Ti1–Ti1 pairs at 3.15 Å and all of the Ti3–Ti3 pairs at 4.28 Å", "energy_meV_per_magnetic_atom": -7.5}, {"order": "parallel spins (0.2 μB on only 1/3 of the Ti)", "energy_meV_per_magnetic_atom": 0}]}, "ground_state": {"method": "r²SCAN", "program": "dft", "energy_above_hull_meV_per_atom": 79}, "notes_on_the_results": {"notes": ["By their coarse meshes of k-points, the list's energies can be several meV off.", "Spins are opposed in all of the Ti1–Ti1 pairs at 3.16 Å and in none at 4.54 Å. The spins form alternating (100) layers, 3.2 Å apart.", "This is the lowest state found from ten collinear starts. The list's distances and energies, per magnetic atom, are from rougher runs with fewer k-points, on the structure relaxed from parallel spins. With the two compared states relaxed and with the full k-points, this state lies 14.0 meV per magnetic atom below parallel spins. The list leaves out the state without moments, which lies at +2.0. The atoms that count as magnetic here are 1/4 of the Ti."]}}